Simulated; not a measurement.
{"property": "capture of carriers at a defect's level", "host": "monoclinic HfO₂", "formula": "HfO2", "space_group": "P2_1/c", "defect": "In on a site of Hf next to S on a site of O", "symbol": "In_Hf–S_O", "level": "(+1/0)", "lies_on": "site 2 of O's 2 kinds (3 Hf at a mean 2.08 Å in the crystal)", "series": ["Capture at the levels of In_Hf–S_O in monoclinic HfO₂", "Capture at the (+1/0) level of In_Hf in monoclinic HfO₂, alone and with a neighbouring defect", "Capture at the (+1/0) level of S_O in monoclinic HfO₂, alone and with a neighbouring defect"], "method": "Every value is calculated by DFT, and not measured, in our plane-wave PAW DFT code. Each is under its method's name: the screened hybrid HSE06; DD-r²SCAN, which is r²SCAN with a share of 1/ε∞ = 0.22 of unscreened exact exchange; the middle-range hybrid HISS; or plain r²SCAN, whose gap is too narrow. The cell has 144 sites, on r²SCAN's lattice, with one mean-value k-point and smooth cutoffs centred on 510 eV (HSE06 and HISS) and 540 eV (DD-r²SCAN and r²SCAN). Each charge's start came from a search of many sites, shapes and spins in r²SCAN and HSE06, on an earlier build. HSE06 relaxed those starts. To find two states that a downhill path joins, one charge's structure is then given the other charge and relaxed. Each method relaxed both states at those spins, and followed each along the line through the minima, with closed shells kept unpolarised. Lower electronic states were searched for at both minima's structures, and not at the other points. The points take a looser SCF tolerance than the default, which moved a test's energy by under 0.2 meV. Where the carrier leaves its orbital on the defect, the difference of the two curves is extended as a straight line. Levels have Kumagai and Oba's correction (Phys. Rev. B 89, 195205), and count from that method's own band edges. The ions beyond the cell are added, as a second vibration that a point charge displaces, to the relaxation energies, Huang–Rhys factors, light, barriers and cross-sections. Cross-sections follow Alkauskas, Yan and Van de Walle (Phys. Rev. B 90, 075202), on each method's anharmonic curves. All take HSE06's electron–phonon coupling with the bands within 26 meV of the edge, uncorrected for the cell's charge, and a point charge's Sommerfeld factor at HSE06's harmonic mean mass. That analysis is by our own code. There is no spin–orbit coupling, dispersion term, vibrational entropy or narrowing of the gap by vibrations.", "lab_check": {"result": "This kind missed most of the marks that were set before it was compared with measurements. Only its levels passed. The figures are HSE06's, mostly for Si, Ge and GaN, and no gate oxide or silicon nitride was checked.", "levels": "Passed in HSE06 and DD-r²SCAN, and missed in the other two. 55 of 57 were found, and missed by 0.13 eV on average (10% of the gap), and by up to 0.67. DD-r²SCAN's missed by 0.13, HISS's by 0.18 and r²SCAN's by 0.28. Differences within a host missed by 0.14 eV, which is 90% of their mean size, though those over 0.2 eV had the right sign in 93% of pairs. The only three in oxides (Ga₂O₃ and ZnO) were all about 0.4 eV too shallow (34 to 71% of their depth). HSE06's gaps of GaN and AlN are 8% too narrow, and the other hybrids' 5 to 16% too wide. Oxides' gaps may be further off.", "relaxation_energies": "Missed. 20 were too large by 0.17 eV on average (53% of the measured mean), as an offset and not a factor, and the other hybrids' were larger still. In GaN about 0.07 eV of that comes from how the measured ones are defined. Changes within a host were good to 28%, and those over 0.1 eV had the right sign in 96% of pairs. Ten phonon energies were 37% too low, largely as they leave out the ions beyond the cell.", "light": "Missed. All 16 energies were too low, by 0.45 eV on average (17%; DD-r²SCAN's missed by 12% and HISS's by 11%) and by up to 1.3 in ZnO, though changes over 0.2 eV within a host all had the right sign. Ten widths in GaN were within 11% on average, but their order was unreliable.", "cross_sections": "Missed badly. 30 of 44 got a value. The 16 that release under three times their relaxation energy were off by a median factor of 10, and by up to 10⁵. The other 14 were off by a median factor of about 6,000, and by up to 10¹⁰ or more, nearly all too low, as were all 7 at attractive centres.", "barriers": "Missed. The cross-sections' own had a value for only 11, which missed by 0.02 eV on average, or as much as their size. Of the 16 classical barriers on the curves, 8 were under 0.1 eV, and the rest were 0.12 to 2.3 eV. So a high barrier or a small cross-section here doesn't show that the real capture is slow."}, "known_error": "A random sample, of 69 levels of 25 defects, was repeated in HSE06 in a cell about twice as large, at one k-point. In gaps over 2 eV the levels moved by 0.3% of the gap on average, the relaxation energies by 1.5% of their mean and the barriers by 5% of theirs. In narrower gaps those were 1.3%, 7% and 27%, the last mostly in a few cases. Cross-sections typically moved under twofold, but at worst by over 10⁵ (in Ge). By the later, fuller set of those repeats, about one in nine distances between the minima, and one in seven Huang–Rhys factors, moved by 10% or more. Searching 26 crossings in all coordinates changed their barriers by about 20% of their mean, and lowered 5 by over 0.1 eV. In a small cell, VASP's HSE06 repeated 172 sums of the two relaxation energies to 0.3% of their mean in the wider gaps, and to 0.5% in the narrower. In one more it ended in another electronic state, and was 55% higher. A barrier that rests on an extended curve is rough. Searching 61 defects again, with three times the random moves, found a lower state at 7 of their 183 stable charges (4%).", "definitions": "Q is the mass-weighted distance along the straight line from the higher charge's minimum (x = 0) to the lower's (x = 1). A charge's relaxation energy is its energy at the other's structure above its own minimum. Its phonon energy is from the cell's curvature along Q about that minimum, and its Huang–Rhys factor counts the phonons in its relaxation. A barrier on the curves is the least classical energy at which the two states meet, with the carrier at its band's edge. Tunnelling or a crossing off the line can make a real activation energy far lower, and a repulsive centre's field adds to it. Marcus's is (released − λ)²/4λ, for the mean relaxation energy λ, where the two are within twofold. A capture is inverted if it releases more than the final charge's relaxation energy. Light's energies are vertical ones, between the level and that band's edge. They're given where they lie in the gap and both charges keep the carrier on the defect, and don't show that it glows. A width is at half height, for a Gaussian. It takes one vibration along the line for all those in the cell, and so is narrower than they would give wherever soft and stiff ones both take part. A cross-section is for direct capture by many phonons alone, into one final structure, and is the coefficient over √(3kT/m), with the density-of-states mass. It leaves out capture through excited or hydrogen-like states, other vibrations, Auger capture and light, so a real one can be far larger. The carrier is taken to be in its band, though many oxides trap holes by themselves. A host's atom between the sites, with an empty site beside it, has sometimes just swung aside by about 1 Å, with its bonds whole. A small v is a vacancy.", "notes_with_values_in_HSE06_unless_they_name_another_method": ["In this host HSE06 traps a hole with no defect, about 0.11 eV from its band's edge. So a defect binds one only by as much as its level is deeper than that.", "Some of these results are doubtful; see the notes after them."], "band_gap_eV": {"HSE06": 5.72, "DD-r²SCAN": 6.58, "HISS": 6.58, "r²SCAN": 4.59}, "level_above_valence_band_eV": {"HSE06": 2.73, "DD-r²SCAN": 3.07, "HISS": 3.37, "r²SCAN": 1.77}, "distance_between_the_minima_u½Å": {"HSE06": 4.33, "DD-r²SCAN": 4.32, "HISS": 4.32, "r²SCAN": 4.55}, "longest_move_of_an_atom_Å": {"HSE06": 0.44, "DD-r²SCAN": 0.43, "HISS": 0.43, "r²SCAN": 0.45}, "part_of_each_relaxation_energy_from_ions_beyond_the_cell_eV": 0.28, "states": [{"charge": 1, "net_spin_μB": 0, "structure_in_HSE06": "One S lies between the sites, with 1 O at 1.68 Å, 1 In at 2.42 Å and 2 Hf at 2.52 to 2.62 Å. One In lies 0.31 Å from a 7-fold site of Hf, with 6 O at 2.04 to 2.48 Å and 1 S at 2.42 Å. A 3-fold site of O is empty, 1.28 Å from the S and 2.29 Å from the In. Those two atoms are 2.42 Å apart.", "relaxation_energy_eV": {"HSE06": 2.42, "DD-r²SCAN": 2.51, "HISS": 2.77, "r²SCAN": 1.96}, "phonon_energy_meV": {"HSE06": 51, "DD-r²SCAN": 51, "HISS": 53, "r²SCAN": 48}, "Huang_Rhys_factor": {"HSE06": 46.0, "DD-r²SCAN": 47.0, "HISS": 50.0, "r²SCAN": 39.0}}, {"charge": 0, "net_spin_μB": 1, "structure_in_HSE06": "One S lies 0.93 Å from a 3-fold site of O, with 1 In at 2.36 Å, 8 O at 2.36 to 3.00 Å and 3 Hf at 2.46 to 2.84 Å. One In lies 0.32 Å from a 7-fold site of Hf, with 6 O at 2.06 to 2.53 Å and 1 S at 2.36 Å. Those two atoms are 2.36 Å apart. Only an atom's twelve nearest neighbours are counted, and others may be as near as the last.", "relaxation_energy_eV": {"HSE06": 2.11, "DD-r²SCAN": 2.24, "HISS": 2.25, "r²SCAN": 2.13}, "phonon_energy_meV": {"HSE06": 27, "DD-r²SCAN": 28, "HISS": 28, "r²SCAN": 24}, "Huang_Rhys_factor": {"HSE06": 72.0, "DD-r²SCAN": 74.0, "HISS": 73.0, "r²SCAN": 79.0}}], "electron_capture": {"reaction": "In_Hf–S_O(+1) + e⁻ → In_Hf–S_O(0)", "centre": "attractive", "energy_released_eV": {"HSE06": 2.99, "DD-r²SCAN": 3.51, "HISS": 3.21, "r²SCAN": 2.81}, "Marcus's_barrier_eV": {"HSE06": 0.06, "DD-r²SCAN": 0.13, "HISS": 0.05, "r²SCAN": 0.07}, "emitted_light_eV": {"HSE06": 0.87, "DD-r²SCAN": 1.26, "HISS": 0.96, "r²SCAN": 0.68}, "its_width_at_0_K_eV": {"HSE06": 0.53, "DD-r²SCAN": 0.55, "HISS": 0.54, "r²SCAN": 0.53}, "absorbed_light_that_frees_the_carrier_eV": {"HSE06": 5.41, "DD-r²SCAN": 6.01, "HISS": 5.98}, "doubts_on_the_cross_section": "An attractive centre often captures much faster through its hydrogen-like states.", "direct_multiphonon_cross_section_at_300_K_cm²": {"HSE06": 1.5e-17, "DD-r²SCAN": 1.1e-19, "HISS": 6.9e-18, "r²SCAN": 1.5e-16}, "its_range_among_the_hybrids_in_decades": 2.1, "in_HSE06": {"coupling_eV_per_u½Å": 0.0029, "coupling_taken_at": "In_Hf–S_O(0)", "Sommerfeld_factor_at_300_K": 10.0, "coefficient_at_300_K_cm³_per_s": 1.4e-10, "cross_section_cm²": {"150 K": 1.9e-17, "450 K": 2e-17}, "its_activation_energy_near_300_K_eV": 0.01}}, "hole_capture": {"reaction": "In_Hf–S_O(0) + h⁺ → In_Hf–S_O(+1)", "centre": "neutral", "energy_released_eV": {"HSE06": 2.73, "DD-r²SCAN": 3.07, "HISS": 3.37, "r²SCAN": 1.77}, "barrier_on_the_curves_eV": {"HSE06": 0.02, "DD-r²SCAN": 0.07, "HISS": 0.06, "r²SCAN": 0.01}, "Marcus's_barrier_eV": {"HSE06": 0.02, "DD-r²SCAN": 0.05, "HISS": 0.07, "r²SCAN": 0.01}, "emitted_light_eV": {"HSE06": 0.31, "DD-r²SCAN": 0.57, "HISS": 0.6}, "absorbed_light_that_frees_the_carrier_eV": {"HSE06": 4.85, "DD-r²SCAN": 5.32, "HISS": 5.62, "r²SCAN": 3.9}, "direct_multiphonon_cross_section_at_300_K_cm²": {"HSE06": 8.6e-16, "DD-r²SCAN": 2.2e-16, "HISS": 2.4e-16, "r²SCAN": 1.3e-15}, "its_range_among_the_hybrids_in_decades": 0.6, "in_HSE06": {"coupling_eV_per_u½Å": 0.0047, "coupling_taken_at": "In_Hf–S_O(+1)", "Sommerfeld_factor_at_300_K": 1.0, "coefficient_at_300_K_cm³_per_s": 5.7e-09, "cross_section_cm²": {"150 K": 1e-15, "450 K": 7.6e-16}, "its_activation_energy_near_300_K_eV": -0.01}}, "agreement_between_methods": {"the_level_lies": {"in the gap's lower half": "HSE06, DD-r²SCAN and r²SCAN", "in the gap's upper half": "HISS"}, "the_lower_barrier_on_the_curves_is": {"the hole's": "HSE06, DD-r²SCAN, HISS and r²SCAN"}, "the_electron's_capture_is": {"inverted": "HSE06, DD-r²SCAN, HISS and r²SCAN"}, "the_hole's_capture_is": {"inverted": "HSE06, DD-r²SCAN and HISS", "not inverted": "r²SCAN"}, "range_of_λ_among_the_hybrids_as_percent_of_its_mean": 10}, "atoms_in_HSE06": {"orbital_that_takes_the_carrier": "By Löwdin's projections at x = 0.5 and one k-point, which can make like atoms differ, it has 42% on S1 (mostly p), 28% on O1 (mostly p) and 5% on Hf1 (mostly d), and 1% on the half of the atoms that is furthest from the defect.", "bonds_and_near_distances_that_change_most_Å_from_+1_to_0": ["S1–O1 1.678 → 2.361", "Hf1–S1 3.322 → 2.838", "Hf4–S1 3.276 → 3.539", "O5–In1 2.285 → 2.528", "Hf5–S1 3.375 → 3.170", "Hf3–S1 2.617 → 2.818"], "columns": "atom | place at x = 0, in Å from the defect's middle | move to x = 1, in Å | moments at x = 0 and 1, in μB | Bader charges likewise", "nearest_atoms": ["S1 | 0.29 -0.79 0.61 | -0.10 -0.05 -0.42 | 0.00 0.42 | -0.05 -0.76", "In1 | -0.78 1.29 0.00 | 0.03 0.03 0.14 | 0.00 0.02 | 1.95 1.93", "O1 | 0.27 0.20 1.97 | -0.22 0.26 0.18 | 0.00 0.35 | -1.25 -1.16", "O2 | -1.42 2.60 -1.42 | 0.01 -0.04 0.04 | 0.00 0.00 | -1.37 -1.38", "O3 | 1.12 2.09 0.40 | 0.03 0.04 0.01 | 0.00 0.00 | -1.34 -1.34", "O4 | -1.80 2.63 1.30 | -0.04 0.04 0.03 | 0.00 0.00 | -1.38 -1.38", "Hf1 | -0.31 -1.20 -2.63 | 0.01 0.01 0.04 | 0.00 0.05 | 2.74 2.73", "O5 | -1.73 -0.04 -1.60 | -0.11 -0.05 -0.06 | 0.00 0.00 | -1.40 -1.40", "Hf2 | 2.47 -1.65 -0.30 | -0.02 -0.01 -0.01 | 0.00 0.02 | 2.69 2.68", "O6 | -2.31 -0.10 1.16 | -0.06 0.00 -0.02 | 0.00 0.00 | -1.39 -1.39", "O7 | 1.46 -2.12 -2.10 | 0.03 -0.05 -0.06 | 0.00 0.02 | -1.38 -1.37", "Hf3 | -1.19 -1.23 2.73 | 0.07 0.07 -0.07 | 0.00 0.00 | 2.74 2.76", "O8 | 1.19 -3.23 0.29 | 0.02 -0.03 0.00 | 0.00 0.01 | -1.35 -1.35", "O9 | 0.90 0.36 -3.15 | 0.01 0.00 0.00 | 0.00 0.00 | -1.37 -1.37", "Hf4 | 1.91 1.52 2.27 | -0.07 -0.04 0.01 | 0.00 0.01 | 2.76 2.77", "Hf5 | -2.87 -1.55 -0.31 | 0.01 0.02 -0.03 | 0.00 0.00 | 2.78 2.78"]}, "curves_in_HSE06": {"columns": "x | Q in u½Å | the cell's energy in eV above its own minimum, of In_Hf–S_O(+1) | of In_Hf–S_O(0). Brackets mark a point that the curve leaves out, as one charge's electrons are changing their state there or before it, and a dash one that wasn't obtained.", "points": ["-0.51 | -2.21 | 2.667 | (5.435)", "-0.40 | -1.75 | 1.452 | (4.128)", "-0.29 | -1.25 | 0.633 | 3.163", "-0.20 | -0.84 | 0.258 | 2.624", "0.00 | 0.00 | 0.000 | 1.829", "0.25 | 1.08 | 0.262 | 1.044", "0.50 | 2.17 | 0.827 | 0.451", "0.75 | 3.25 | 1.487 | 0.107", "1.00 | 4.33 | 2.136 | 0.000", "1.28 | 5.55 | 2.799 | 0.120", "1.64 | 7.10 | (3.531) | 0.575", "2.02 | 8.75 | – | 1.411", "2.36 | 10.22 | – | 2.819"]}, "host_crystal": {"primitive_cell_Å": ["5.1136 0.0000 -0.0068", "0.0000 5.1816 0.0000", "-0.8647 0.0000 5.2237"], "supercell_matrix": [[-1, 2, -1], [1, 2, 1], [2, -1, -1]], "nearest_image_Å": 12.4, "means_over_directions_in_r²SCAN": {"optical_permittivity": 4.55, "static_permittivity": 17.6, "mean_longitudinal_optical_phonon_meV": 83}, "masses_of_one_band_and_valley_in_HSE06": {"electron": {"density_of_states": 1.6, "harmonic_mean": 1.3}, "hole": {"density_of_states": 3.1, "harmonic_mean": 2.7}}}, "notes_on_the_results": {"notes_with_values_in_HSE06_unless_they_name_another_method": ["In In_Hf–S_O(+1), S has left its site.", "At the other charge's structure In_Hf–S_O(+1) has a lower electronic state than the one whose values are given: by 0.12 eV in DD-r²SCAN (net spin 0 μB) and 0.12 eV in HISS (net spin 0 μB).", "In_Hf–S_O(0) is never the lowest charge (a negative U), by at least 0.53 eV: +1 and -1 are equal at 2.20 eV from the valence band's edge."]}, "run_times": ["HSE06 relaxation and search for lower electronic states in our DFT code, 3 runs (144 atoms): 34 to 41 s each on one H100.", "HSE06 in our DFT code: both charges' relaxations, the points of both curves, and the searches for lower electronic states (144 atoms): 275 s on one H100.", "HSE06 relaxation of the perfect supercell, and band edges in the primitive cell, in our DFT code (144 atoms): 19 s on one H200.", "HSE06 electron–phonon couplings with the band edges in our DFT code (144 atoms): 163 s on one H100.", "DD-r²SCAN in our DFT code: both charges' relaxations, the points of both curves, and the searches for lower electronic states (144 atoms): 353 s on one H100.", "DD-r²SCAN relaxation of the perfect supercell, and band edges in the primitive cell, in our DFT code (144 atoms): 17 s on one H200.", "HISS in our DFT code: both charges' relaxations, the points of both curves, and the searches for lower electronic states (144 atoms): 362 s on one H100.", "HISS relaxation of the perfect supercell, and band edges in the primitive cell, in our DFT code (144 atoms): 49 s on one H200.", "r²SCAN in our DFT code: both charges' relaxations, the points of both curves, and the searches for lower electronic states (144 atoms): 1,531 s on 32 vCPUs (Intel Xeon 6975P-C).", "r²SCAN relaxation of the perfect supercell, and band edges in the primitive cell, in our DFT code (144 atoms): 20 s on 32 vCPUs (AMD EPYC)."]}